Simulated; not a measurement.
{"material": "amorphous Hf₂Si₂O₅N₂", "defect": "Nb in place of Hf", "method": "These results are calculated by density functional theory, in the hybrid HSE06 unless a key names another functional. The film is modelled by 6 periodic cells, with no surface, which were chosen from 12 for a low energy, a wide gap and few dangling bonds. First the learned potential PET-MAD-S 1.6 quenched them from the melt at about 70 K/ps, with springs to keep hot anions from pairing. r²SCAN then aged each by keeping whichever of over 100 local disturbances lowered it, and r²SCAN+rVV10 relaxed it to zero stress. Plain r²SCAN then relaxed its atoms once more. Each site is a random Hf atom of a cell. The film only relaxes about the defect, and isn't melted or annealed with it, so an impurity that was there during growth may be bonded otherwise. Our plane-wave PAW DFT code relaxed each charge at fixed volume and spin, first in r²SCAN (500 eV) from distorted starts and from the neighbouring charges' structures, and then in HSE06 (450 eV) from the best of those, at Γ. Spin–orbit coupling and zero-point motion are left out. Charged cells have Kumagai and Oba's correction, and vertical levels that of Gake et al., both in our own code, with the film's dielectric constants from perturbation theory in r²SCAN, at Γ in one to three of its cells.", "known_error": "In our tests, mostly on vacancies, H and main-group guests in oxides and nitrides, a site's thermodynamic level in HSE06 moved by 0.05 eV in VASP at the same structures (root mean square), by 0.2 in a cell four times as large, and by 0.2 with 60% more starts, which moved a mean of six sites by 0.1. Most hardly moved, and a few by 1 eV or more. Those starts moved HSE06's vertical levels by 0.4 eV, and formation energies in both HSE06 and r²SCAN by 0.2, apart from two sites in Si₃N₄. Where we compared them, HSE06's gaps of such cells lay from about 1.5 eV under measured ones (SiO₂ and AlN) to about 1 over (Nb₂O₅), so whether a level near an edge is in a real film's gap isn't settled.", "check_against_measurements": "We found no measured level of an identified defect in an amorphous nitride. In HSE06, eleven vertical levels in amorphous oxides were 0.9 eV from measured absorption, photoemission and detrapping energies (root mean square), which misses our bar of 0.6, though an absorption also has the attraction that these leave out. The error in a change was 1.2 eV, against 2.1 for predicting none. HSE06's thermodynamic levels in two silicate glasses failed against redox potentials in melts: under 80% of pairs were in order, and changes were worse than predicting none. A melt compensates each charge and these cells don't, and the errors follow the defect's charge, by about 1 eV for each unit.", "definitions": "A level is the Fermi level at which two relaxed charges are equal in energy, whatever barrier lies between them. A vertical level keeps the atoms of its first charge, and has no attraction between electron and hole. Each method's edges are its own highest filled and lowest empty levels of the same cell with nothing added. They can be tail states, and they and the film's own traps can lie on the miscoordinated atoms that a fast quench leaves. U is the level at which a charge gains an electron less that at which it loses one. It is given only at sites where every carrier is on or beside the defect, and the spin on the Nb changes in both steps with no bond between anions made or broken, so its mean needn't be the difference of the mean levels. A carrier counts as spread if under about half of it lies in a sphere of 15 atoms' volume. So small a cell can't hold a shallow, hydrogen-like state. A state with no unpaired electron is spin-restricted. Each method has its own state of each charge, which is the lowest that it found, except that one with a spread carrier has to be 0.7 eV lower to count, and one with a carrier trapped elsewhere 0.5 eV. Charges that weren't tried can be lower, as the film itself can trap further carriers. A bond is any contact within 0.45 Å of the covalent radii's sum that no third atom bridges at over 80°. Formation energies have the Fermi level at the method's own valence edge, and exchange atoms with bcc Nb and hcp Hf. They leave out what the glass itself gained, where undoing the defect shows a gain. If the Nb held all the change, its formal valence would be the charge plus 4. An atom's spin or share is that in its Voronoi cell.", "charges_tried": ["+1", "0", "−1"], "site": "4 of 6", "place_angstrom": [4.78, 10.76, 4.33], "bonds_of_the_Hf_that_was_there_in_r2scan": "O at 2.01, O at 2.03, O at 2.04, O at 2.06, N at 2.14 Å", "the_host_cells_atoms_by_number_of_bonds_in_r2scan": {"Hf": {"5": 7, "6": 10, "7": 2, "9": 1}, "N": {"3": 12, "4": 8}, "O": {"2": 21, "3": 29}, "Si": {"4": 19, "5": 1}}, "structure_before_relaxing_made_from_the_r2scan_host": {"lattice_angstrom": [[10.876, -0.064, -0.208], [-0.064, 11.077, -0.252], [-0.207, -0.256, 11.695]], "positions_angstrom": {"Hf1": [4.6, 4.97, 7.13], "Hf2": [8.33, 6.34, 6.22], "Hf3": [5.16, 3.08, 9.85], "Hf4": [0.09, 10.51, 6.63], "Hf5": [8.18, 7.62, 2.85], "Hf6": [7.34, 10.61, 2.22], "Hf7": [6.65, -0.38, 10.93], "Hf8": [1.3, 1.28, 0.93], "Hf9": [2.22, 3.99, 10.44], "Hf10": [4.92, 8.63, 1.07], "Hf11": [3.78, 6.69, 9.64], "Hf12": [10.32, 2.46, 8.62], "Hf13": [0.69, 7.73, 10.58], "Hf14": [10.52, 0.1, 3.29], "Hf15": [7.01, 2.77, 0.82], "Hf16": [1.5, 6.82, 6.31], "Hf17": [8.03, 11.08, 7.68], "Hf18": [4.77, 5.28, 1.6], "Hf19": [4.99, 7.99, 6.64], "N20": [1.23, 8.74, 6.93], "N21": [5.94, 4.15, 11.49], "N22": [5.22, 6.91, -0.14], "N23": [10.38, 5.94, 6.03], "N24": [1.42, 2.44, 9.31], "N25": [2.34, 0.2, 10.92], "N26": [2.92, 3.88, 3.04], "N27": [2.6, 6.42, 4.58], "N28": [2.5, 8.68, 9.62], "N29": [9.64, 3.83, 10.02], "N30": [3.97, 4.68, 9.17], "N31": [8.99, 10.16, 6.06], "N32": [3.35, 6.75, 7.4], "N33": [7.63, 6.15, 10.36], "N34": [4.21, 8.77, 4.86], "N35": [0.73, 7.76, 0.91], "N36": [2.93, 9.2, 0.6], "N37": [7.1, 5.98, 1.68], "N38": [9.95, 5.52, 0.33], "N39": [0.99, 3.45, 0.55], "O40": [4.41, 1.54, 3.95], "O41": [8.0, 5.79, 4.16], "O42": [3.06, 1.56, 1.74], "O43": [8.05, 7.36, 7.91], "O44": [10.43, 0.84, 11.08], "O45": [8.97, 2.98, 0.71], "O46": [1.92, 6.05, 10.22], "O47": [5.91, 6.26, 6.28], "O48": [10.16, 6.56, 9.58], "O49": [6.83, 10.48, 4.31], "O50": [2.95, 5.06, 0.72], "O51": [0.26, 1.72, 2.59], "O52": [1.83, -0.13, 8.32], "O53": [3.73, 4.13, 5.65], "O54": [3.91, 1.2, 8.81], "O55": [4.19, 7.27, 2.45], "O56": [6.6, 0.81, 1.16], "O57": [8.64, 1.17, 3.49], "O58": [5.48, 5.11, 3.51], "O59": [5.2, 10.19, 2.43], "O60": [0.64, 0.15, 5.17], "O61": [4.99, 0.52, 6.43], "O62": [2.11, 8.69, 3.16], "O63": [3.95, 9.69, 7.68], "O64": [9.67, 3.47, 4.57], "O65": [7.55, 3.47, 2.97], "O66": [4.72, 9.78, 11.01], "O67": [9.97, 7.06, 2.67], "O68": [0.77, 10.41, 1.72], "O69": [10.16, 0.51, 8.09], "O70": [6.14, -0.03, 8.81], "O71": [5.58, 7.3, 8.75], "O72": [7.81, 8.03, 4.84], "O73": [7.32, 2.53, 5.41], "O74": [7.0, 8.71, 1.55], "O75": [5.14, 3.16, 1.84], "O76": [10.6, 3.35, 6.96], "O77": [6.58, 9.43, 6.66], "O78": [10.43, 9.32, 10.37], "O79": [1.26, 4.31, 5.27], "O80": [3.6, 2.69, 10.92], "O81": [8.03, 4.54, 6.93], "O82": [9.02, 9.62, 2.91], "O83": [6.49, 1.7, 10.66], "O84": [7.12, 8.82, 10.09], "O85": [5.87, 3.34, 7.69], "O86": [8.47, -0.17, 9.84], "O87": [0.91, 5.44, 2.44], "O88": [8.6, 10.68, 0.28], "O89": [8.11, 2.01, 7.83], "Si90": [10.18, 3.81, 0.02], "Si91": [-0.07, 6.49, 1.67], "Si92": [9.51, 10.56, 10.77], "Si93": [2.67, 4.69, 4.55], "Si94": [1.86, 4.35, 1.74], "Si95": [8.36, 2.63, 4.15], "Si96": [4.78, 0.11, 7.95], "Si97": [7.03, 5.05, 3.13], "Si98": [7.62, 9.53, 5.4], "Si99": [3.04, 9.82, 10.88], "Si100": [2.33, 9.36, 8.07], "Si101": [9.25, 5.5, 10.38], "Si102": [1.62, 9.0, 1.64], "Si103": [3.32, 7.76, 3.81], "Si104": [7.16, 7.45, 9.27], "Si105": [10.62, 4.28, 5.64], "Si106": [7.31, 3.11, 6.94], "Si107": [6.72, 6.01, -0.08], "Si108": [2.34, 1.04, 9.47], "Si109": [3.94, 2.45, 2.72], "Nb110": [4.78, 10.76, 4.33]}}, "gap_in_hse06_ev": 4.31, "gap_in_r2scan_ev": 3.32, "levels": [{"charges": "+1/0", "above_valence_edge_in_hse06_ev": 2.64, "below_conduction_edge_in_hse06_ev": 1.67, "above_valence_edge_in_r2scan_ev": 2.11}, {"charges": "0/−1", "above_valence_edge_in_hse06_ev": 3.53, "below_conduction_edge_in_hse06_ev": 0.78, "above_valence_edge_in_r2scan_ev": 2.84}], "vertical_levels": [{"from_charge": "+1", "to_charge": "0", "above_valence_edge_in_hse06_ev": 3.79, "below_conduction_edge_in_hse06_ev": 0.52}, {"from_charge": "0", "to_charge": "+1", "above_valence_edge_in_hse06_ev": 1.52, "below_conduction_edge_in_hse06_ev": 2.79}, {"from_charge": "−1", "to_charge": "0", "above_valence_edge_in_hse06_ev": 2.37, "below_conduction_edge_in_hse06_ev": 1.94}], "u_by_charge_in_hse06_ev": {"0": 0.89}, "states_in_hse06": [{"charge": "+1", "unpaired_electrons": 0, "lowest_of_the_charges_tried_at_fermi_levels": "below 2.64 eV", "formation_energy_in_r2scan_ev": 1.15, "correction_included_in_hse06_ev": 0.04, "bonds_of_the_added_Nb": "O at 1.87, O at 1.95, N at 1.97, O at 1.99, O at 2.00 Å", "unpaired_electrons_tried_in_either_method": [0], "starts": {"HSE06": 1, "r²SCAN": 6}, "largest_force_ev_per_angstrom": 0.018, "relaxed_positions_of_atoms_that_moved_over_0.15_angstrom": {"N34": [4.2, 8.91, 4.8], "O79": [1.28, 4.46, 5.32]}}, {"charge": "0", "unpaired_electrons": 1, "carriers": "on or beside the defect", "lowest_of_the_charges_tried_at_fermi_levels": "above 2.64 eV and below 3.53 eV", "formation_energy_in_r2scan_ev": 3.26, "bonds_of_the_added_Nb": "O at 1.96, O at 2.04, O at 2.04, O at 2.04, N at 2.05 Å", "atoms_with_most_spin": [{"atom": "Nb110", "spin": 0.8}], "unpaired_electrons_tried_in_either_method": [1], "starts": {"HSE06": 1, "r²SCAN": 6}, "largest_force_ev_per_angstrom": 0.03}, {"charge": "−1", "unpaired_electrons": 2, "carriers": "on or beside the defect", "lowest_of_the_charges_tried_at_fermi_levels": "above 3.53 eV", "formation_energy_in_r2scan_ev": 6.11, "correction_included_in_hse06_ev": 0.22, "bonds_of_the_added_Nb": "O at 1.95, O at 2.05, O at 2.06, O at 2.13, N at 2.35 Å", "atoms_with_most_spin": [{"atom": "Nb110", "spin": 1.49}], "other_minima": [{"uncorrected_energy_over_this_in_hse06_ev": 0.12, "unpaired_electrons": 0}], "unpaired_electrons_tried_in_either_method": [0, 2], "starts": {"HSE06": 2, "r²SCAN": 12}, "largest_force_ev_per_angstrom": 0.017, "relaxed_positions_of_atoms_that_moved_over_0.15_angstrom": {"O49": [6.81, 10.24, 4.29], "O72": [7.96, 7.98, 4.92], "Nb110": [4.8, 10.94, 4.27]}}]}